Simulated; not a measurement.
{"formula": "Zn3MnS4", "space_group": "Pmn2_1", "property": "effective masses", "method": {"name": "r²SCAN without spin–orbit coupling or phonons, as the bare bands' conductivity masses, averaged over each edge's carriers at 300 K", "program": "The DFT code and BoltzTraP2 26.3.1", "known_error": "We have no test on magnets, whose masses depend strongly on the functional."}, "notes": ["A carrier's mass is the harmonic mean over directions.", "The distance to the next band is the least at one k-point, among the states within 0.1 eV of the edge.", "The masses are averaged over magnetic domains.", "The moments are held in their order, which a real crystal may have lost at 300 K. Another order, even of nearly the same energy, can halve or double a heavy mass.", "The remaining notes are on the crystal's structure and ground state.", "r²SCAN can choose the wrong magnetic order, or give one to a crystal that really has none."], "caution": "The crystal's structure or ground state is in some doubt; see the notes after the results.", "structure": {"cell": {"a": 7.827, "b": 6.771, "c": 6.309}, "sites": [["Zn", "2a", 0, 0.1745, 0], ["Zn", "4b", 0.2466, 0.3374, 0.5005], ["Mn", "2a", 0, 0.8361, 0.3416], ["S", "2a", 0, 0.1873, 0.3742], ["S", "2a", 0, 0.8364, 0.924], ["S", "4b", 0.2381, 0.3409, 0.8743]], "relaxed_in": "r²SCAN", "starting_structure": "a calculated one from the Alexandria database"}, "values": {"electron_mass_mₑ": 0.4, "electron_masses_by_direction_mₑ": {"along c": 0.37, "along a": 0.38, "along b": 0.48}, "electron_density_of_states_mass_mₑ": 0.36, "effective_density_of_conduction_states_at_300_K_per_cm3": 5.5e+18, "distance_to_the_next_conduction_band_of_its_spin_eV": 0.19, "hole_mass_mₑ": 2.4, "hole_masses_by_direction_mₑ": {"along b": 1.7, "along c": 2.8, "along a": 3.4}, "hole_density_of_states_mass_mₑ": 2.7, "effective_density_of_valence_states_at_300_K_per_cm3": 1.1e+20, "distance_to_the_next_valence_band_of_its_spin_eV": 0.0}, "ground_state": {"method": "r²SCAN", "program": "dft", "energy_above_hull_meV_per_atom": 78, "magnetic_order": "antiferromagnetic"}, "notes_on_the_results": {"notes": ["The magnetic cell is twice as large as the crystal's primitive cell. That folds the bands, so the next band can be the same one, brought from another wavevector.", "The remaining notes are on the crystal's structure and ground state.", "Another structure of this formula, one from the Materials Project in space group P3m1, lies 67 meV per atom below the crystal.", "Without a U, the gap in r²SCAN of a compound with moments on an open d shell can be several times too narrow."]}, "run_times": {"this_property": ["r²SCAN single point with band energies, 6 runs (32 atoms, 54 k-points, spin-polarised): from 65 s (bands at 30 k-points) to 8.0 min (bands at 158 k-points) on 16 vCPUs (Intel Xeon), summing to 34 min.", "BoltzTraP2, band interpolation and Boltzmann transport (32 atoms, 24 bands, 603 irreducible k-points): 17 s on 4 vCPUs (Intel Xeon).", "Together these used 9.1 vCPU-hours."]}}